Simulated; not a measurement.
{"formula": "Ba12Sb5P2", "space_group": "C2/m", "property": "Mössbauer parameters", "of": {"nucleus": "121Sb"}, "method": {"name": "r²SCAN+rVV10", "program": "dft", "known_error": "In our tests its isomer shifts missed 16 measured ones by 0.5 mm/s on average, and its quadrupole couplings missed 83 measured ones of various elements, three of them Sb's, by 10% in the median."}, "notes": ["The parameters are for atoms at rest. Velocities are for the γ ray of 37.13 keV. The coupling is eQVzz, for the ground level's tabulated quadrupole moment Q of −543 mb (Stone, IAEA, INDC(NDS)-0833, 2021). A site's number counts its element's sites in the structure's order.", "The hyperfine field rests on the calculated magnetic order, leaves out its orbital and dipolar parts, and isn't given as a value. At Sb in Pd₂MnSb it was 15% too large (Phys. Rev. C 13, OSTI 7362589).", "The isomer shift is against InSb, from the density at the nucleus by a straight line that is fitted to the measured shifts of 16 sites. In our tests that line put InSb itself at +0.47 mm/s, and not at zero. How well it ranks similar crystals hasn't been tested.", "Spin–orbit coupling is left out, which can move the gradients at and beside Sb. In our tests it moved some heavy elements' by next to nothing, and Bi's in Bi₂Se₃ by over half.", "The gradients are those of the magnetic state, whose order, uneven filling of the orbitals or slight distortion can give a site a gradient or an asymmetry that the structure's symmetry forbids."], "caution": "The crystal's structure or ground state is in some doubt; see the notes after the results.", "values": {"sites": {"Sb1": {"isomer_shift_mm_per_s": 0.85, "quadrupole_coupling_mm_per_s": 3.38, "Vzz_1e21_V_per_m2": -7.71, "asymmetry": 0.57, "Vzz_axis": "at 44° to its shortest bond (to Ba)", "contact_hyperfine_field_T": null}, "Sb2": {"isomer_shift_mm_per_s": 1.08, "quadrupole_coupling_mm_per_s": 1.12, "Vzz_1e21_V_per_m2": -2.56, "asymmetry": 0.73, "Vzz_axis": "along c", "contact_hyperfine_field_T": null}, "Sb3": {"isomer_shift_mm_per_s": 1.05, "quadrupole_coupling_mm_per_s": 0.84, "Vzz_1e21_V_per_m2": -1.91, "asymmetry": 0.67, "Vzz_axis": "at 55° to its shortest bond (to Ba)", "contact_hyperfine_field_T": null}}, "mean_isomer_shift_mm_per_s": 1.03}, "structure": {"cell": {"a": 18.908, "b": 8.967, "c": 11.115, "beta": 106.35}, "sites": [["Ba", "4i", 0.022, 0, 0.3182], ["Ba", "4i", 0.4979, 0, 0.2943], ["Ba", "8j", 0.1484, 0.2536, 0.0709], ["Ba", "8j", 0.1747, 0.2735, 0.5899], ["Sb", "2a", 0, 0, 0], ["Sb", "4i", 0.3032, 0, 0.1414], ["Sb", "4i", 0.3129, 0, 0.6697], ["P", "4h", 0, 0.2503, 0.5]], "relaxed_in": "r²SCAN+rVV10", "starting_structure": "a calculated one from the Alexandria database"}, "ground_state": {"method": "r²SCAN+rVV10", "program": "dft", "energy_above_hull_meV_per_atom": 101, "magnetic_order": "ferromagnetic", "kind_of_order_is_decided_in_this_method": false}, "notes_on_the_results": {"notes": ["At Sb1 the calculation gives a contact hyperfine field of +6.9 T, counted as positive along the crystal's net spin moment.", "At Sb2 the calculation gives a contact hyperfine field of +5.5 T, counted as positive along the crystal's net spin moment.", "At Sb3 the calculation gives a contact hyperfine field of +5.3 T, counted as positive along the crystal's net spin moment.", "By Löwdin's projections, Sb1's valence shell holds 1.56 s and 4.11 p electrons, of which the p orbital along the axis of Vzz holds 1.38 electrons, and the two across it 1.36 each on average; Sb2's valence shell holds 1.56 s and 4.07 p electrons, of which the p orbital along the axis of Vzz holds 1.35 electrons, and the two across it 1.36 each on average; Sb3's valence shell holds 1.54 s and 4.03 p electrons, of which the p orbital along the axis of Vzz holds 1.36 electrons, and the two across it 1.34 each on average. These counts move charge from anions to cations, so they compare only between sites with like neighbours, and to about 0.03 electron. In our tests an imbalance of under 0.2 electron followed the gradient poorly. In a few test crystals an s electron was worth about −19 mm/s of shift, and a p electron +1.", "The remaining notes are on the crystal's structure and ground state.", "The magnetic order is undecided, since the lowest states are too close to rank with confidence. DFT often gives a metal weak moments that the real one lacks, so this one's may not be real."]}, "run_times": {"this_property": ["r²SCAN+rVV10 single point with electric field gradients, 2 runs (19 atoms, spin-polarised): 5.2 min (120 k-points) and 7.0 min (245 k-points) on 16 vCPUs (Intel Xeon).", "r²SCAN+rVV10 single point (19 atoms, 120 k-points, spin-polarised): 6.0 min on 16 vCPUs (Intel Xeon).", "Together these used 4.8 vCPU-hours."]}}